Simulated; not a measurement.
{"formula": "SrZnAsO", "space_group": "P-3m1", "property": "dielectric response", "method": {"name": "r²SCAN perturbation theory, at 0 K", "program": "dft", "known_error": "In our tests against measurements, in r²SCAN, electronic permittivities of main-group and closed-shell compounds were typically 4% too high (65 crystals), and static ones under 20 were 4% off (85, mostly measured at room temperature)."}, "notes": ["In our tests on crystals that have gaps under 1.5 eV and no Pb or Bi, the electronic permittivity was up to 40% off.", "The indices and the reflectance, at normal incidence, hold well below the gap and above the vibrations, and the polarisability is by Clausius and Mossotti's relation. A single permittivity is a mean over directions, and the single index and the reflectance follow from the mean electronic permittivity. The principal indices are listed lowest first, and the birefringence is their spread.", "Tensors have x along a and y in the plane of a and b, and a Born tensor is that of the atom at its site's listed position, with a row for each direction of the field.", "The listed frequencies are harmonic, at Γ and transverse, with each degenerate set given once. Stability away from Γ wasn't calculated.", "The remaining notes are on the crystal's structure and ground state.", "The gap of an oxide of Zn, Cd, In or tetravalent Sn in r²SCAN is often half the real one."], "caution": "Some of these results are doubtful; see the notes after them.", "structure": {"cell": {"a": 4.259, "c": 10.001}, "sites": [["Sr", "2d", "1/3", "2/3", 0.1316], ["Zn", "2d", "1/3", "2/3", 0.6728], ["As", "2c", 0, 0, 0.3779], ["O", "2d", "1/3", "2/3", 0.8837]], "relaxed_in": "r²SCAN", "starting_structure": "a calculated one from the Alexandria database"}, "values": {"static_permittivity": 12.2, "electronic_permittivity": 6.96, "ionic_permittivity": 5.2, "refractive_index": 2.64, "principal_refractive_indices": [2.36, 2.767, 2.767], "birefringence": 0.407, "reflectance_below_the_gap": 0.203, "electronic_polarisability_Å3_per_formula_unit": 12.5, "static_permittivity_tensor": [[11.8, 0, 0], [0, 11.8, 0], [0, 0, 12.8]], "electronic_permittivity_tensor": [[7.66, 0, 0], [0, 7.66, 0], [0, 0, 5.57]], "born_charges_e": [{"site": "Sr", "mean": 2.64, "tensor": [[2.33, 0, 0], [0, 2.33, 0], [0, 0, 3.26]]}, {"site": "Zn", "mean": 1.78, "tensor": [[2.02, 0, 0], [0, 2.02, 0], [0, 0, 1.31]]}, {"site": "As", "mean": -1.61, "tensor": [[-2.06, 0, 0], [0, -2.06, 0], [0, 0, -0.7]]}, {"site": "O", "mean": -2.82, "tensor": [[-2.29, 0, 0], [0, -2.29, 0], [0, 0, -3.87]]}], "infrared_active_frequencies_cm-1": [98, 133, 171, 212, 330, 349], "permittivity_that_each_adds": [0.29, 0.53, 0.14, 0.94, 1.55, 1.75], "other_optical_frequencies_cm-1": [56, 125, 148, 177, 215, 269, 333, 427], "highest_polar_longitudinal_frequency_cm-1": 491}, "ground_state": {"method": "r²SCAN", "program": "dft", "energy_above_hull_meV_per_atom": 23, "magnetic_order": "none"}, "notes_on_the_results": {"notes": ["The k-mesh may be coarse for the vibrations. It wasn't refined further, since a small error in their forces would change the static permittivity by under 4%.", "The least direct gap is only 0.32 eV in r²SCAN, whose gaps are usually too narrow, so the electronic permittivity and the figures that grow with it may be too large. In our tests r²SCAN's ε∞ was 7% above measurement in GaAs, but 29% in Cu₂O, whose band edge has d states.", "Of the 5.20 that the ions add to the mean permittivity, 1.75 comes from the vibration at 349 cm⁻¹ (kinetic energy 93% O), 1.55 from that at 330 cm⁻¹ (87% O and 13% Sr) and 0.94 from that at 212 cm⁻¹ (61% Zn and 38% As). The lowest vibration that adds 0.1 or more is at 98 cm⁻¹ (50% Sr, 31% As and 12% Zn), and adds 0.29. The polar vibrations' mean frequency, weighted by what each adds and taken over inverse squares, is 214 cm⁻¹.", "The lowest optical vibration's kinetic energy is 51% As and 39% Zn, and the highest one's 96% O.", "The structure's symmetry forbids piezoelectricity."]}, "run_times": {"this_property": ["r²SCAN DFPT Γ-point phonons, permittivity and Born charges with their ground state (8 atoms, 243 k-points, further k-points of its own for the field's response): 1.9 min on 16 vCPUs (Intel Xeon)."]}}